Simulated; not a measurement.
{"material": "amorphous La₀.₇Ca₀.₃O₁.₃₅ on 4H-SiC", "family": "amorphous insulators on GaN and silicon carbide", "design": {"channel": "4H-SiC", "host": "La", "guest": "Ca", "share": 0.3, "nitrogen": 0}, "what": "one periodic stack of amorphous La₀.₇Ca₀.₃O₁.₃₅ and 4H-SiC(0001), with two interfaces", "formula": "Ca11La26C120H24O62Si120", "method": "Quenched from the melt with the learned potential PET-MAD, and partly relaxed in r²SCAN with the channel's inner planes held. The barriers use this stack's line-up, HSE06 edges for the channel, and dielectric-dependent PBE0 edges for the vibrating glass. The channel is two mirrored halves, whose backs are capped with hydrogen and face each other across a gap.", "check_against_measurements": {"summary": "Barriers for holes were compared with 18 photoemission values from three groups, mostly of simple oxides on GaN. A change of insulator within one group's values was 0.63 eV off, against 1.03 eV for predicting no change, but among the metal oxides alone it was hardly better than predicting no change. Barriers for electrons failed the same check (1.6 eV off, no better than no change), and oxynitrides, the interface's own dipole and the other properties are unchecked.", "properties": {"barrier for holes": {"bar": "missed, with an error in a change of 0.63 eV, where 0.5 was allowed and predicting no change gives 1.03", "least_change_taken_as_resolved": "0.65 eV"}}, "failed": {"barrier for electrons": "an error in a change of 1.63 eV, against a bar of 0.50 and 1.60 for predicting no change"}}, "known_limit": "Against 12 measured cases on GaN and SiC, ten of this method's conduction edges were within about 0.8 eV, as often high as low. MgO's was about 3 eV too low, and that of an oxide of Al and Ti 1.5 eV too high. So a change in the barrier for electrons between insulators was no better than predicting none.", "caveats": ["By our own rule, a cell is partly crystallised if its cations' strongest Bragg peak is over half a perfect crystal's. Glassy ones have 0.15 to 0.4 of it, and some lie between.", "The hybrid's gaps of these glasses can miss those of real films by about 2 eV either way. Silica's is 9.9 eV against a measured 8.9 (Afanas'ev and Stesmans, 2000), and MgO's barriers on GaN are 2.3 eV for holes and 0.1 for electrons, against a measured 1.2 and 2.8 (Supardan and colleagues, 2019)."], "quench_ps": 13.8, "partly_crystallised": false, "strongest_bragg_peak_of_the_cations": 0.287, "barriers_ev": {"electrons": -0.067, "holes": 1.866}, "r2scan_gap_at_one_k_point_ev": 1.699, "largest_force_left_ev_angstrom": 0.247, "structure_from_learned_potential": {"lattice_angstrom": [[9.228, 5.328, 0.0], [-9.228, 5.328, 0.0], [0.0, 0.0, 48.451]], "sites_fractional": [["Si", 0.013, 0.5063, 0.5643], ["Si", 0.1731, 0.8376, 0.5654], ["Si", 0.9999, 0.0041, 0.5674], ["Si", 0.1655, 0.3359, 0.5672], ["Si", 0.3366, 0.6691, 0.5605], ["Si", 0.3344, 0.1677, 0.5677], ["Si", 0.5007, 0.5025, 0.5665], ["Si", 0.6692, 0.8378, 0.5666], ["Si", 0.5009, 0.0009, 0.5667], ["Si", 0.6635, 0.3335, 0.5668], ["Si", 0.837, 0.6672, 0.5673], ["Si", 0.8363, 0.1817, 0.5659], ["C", 0.1719, 0.6737, 0.5505], ["C", 0.3369, 0.004, 0.5529], ["C", 0.1677, 0.1683, 0.554], ["C", 0.3341, 0.5001, 0.5523], ["C", 0.5045, 0.8375, 0.5521], ["C", 0.4992, 0.3353, 0.5532], ["C", 0.6701, 0.6696, 0.5538], ["C", 0.8347, 0.007, 0.5538], ["C", 0.6644, 0.1686, 0.5528], ["C", 0.8367, 0.5003, 0.5539], ["C", 0.0022, 0.8361, 0.5539], ["C", 0.0046, 0.3379, 0.5515], ["Si", 0.1673, 0.6678, 0.5125], ["Si", 0.3341, 0.0013, 0.514], ["Si", 0.1667, 0.1667, 0.5146], ["Si", 0.3332, 0.4994, 0.5134], ["Si", 0.5009, 0.8343, 0.5133], ["Si", 0.4996, 0.3333, 0.5142], ["Si", 0.6676, 0.6671, 0.5143], ["Si", 0.8338, 0.0015, 0.5144], ["Si", 0.6659, 0.1669, 0.514], ["Si", 0.8334, 0.4997, 0.5143], ["Si", 0.0001, 0.834, 0.5144], ["Si", 0.0007, 0.3335, 0.5134], ["C", 0.1667, 0.5, 0.5008], ["C", 0.3333, 0.8333, 0.5008], ["C", 0.1667, 1.0, 0.5008], ["C", 0.3333, 0.3333, 0.5008], ["C", 0.5, 0.6667, 0.5008], ["C", 0.5, 0.1667, 0.5008], ["C", 0.6667, 0.5, 0.5008], ["C", 0.8333, 0.8333, 0.5008], ["C", 0.6667, 1.0, 0.5008], ["C", 0.8333, 0.3333, 0.5008], ["C", 0.0, 0.6667, 0.5008], ["C", 0.0, 0.1667, 0.5008], ["Si", 0.1667, 0.5, 0.4617], ["Si", 0.3333, 0.8333, 0.4617], ["Si", 0.1667, 1.0, 0.4617], ["Si", 0.3333, 0.3333, 0.4617], ["Si", 0.5, 0.6667, 0.4617], ["Si", 0.5, 0.1667, 0.4617], ["Si", 0.6667, 0.5, 0.4617], ["Si", 0.8333, 0.8333, 0.4617], ["Si", 0.6667, 1.0, 0.4617], ["Si", 0.8333, 0.3333, 0.4617], ["Si", 0.0, 0.6667, 0.4617], ["Si", 0.0, 0.1667, 0.4617], ["C", 0.1667, 0.6667, 0.4487], ["C", 0.3333, 0.0, 0.4487], ["C", 0.1667, 0.1667, 0.4487], ["C", 0.3333, 0.5, 0.4487], ["C", 0.5, 0.8333, 0.4487], ["C", 0.5, 0.3333, 0.4487], ["C", 0.6667, 0.6667, 0.4487], ["C", 0.8333, 0.0, 0.4487], ["C", 0.6667, 0.1667, 0.4487], ["C", 0.8333, 0.5, 0.4487], ["C", 0.0, 0.8333, 0.4487], ["C", 0.0, 0.3333, 0.4487], ["Si", 0.1667, 0.6667, 0.4097], ["Si", 0.3333, 0.0, 0.4097], ["Si", 0.1667, 0.1667, 0.4097], ["Si", 0.3333, 0.5, 0.4097], ["Si", 0.5, 0.8333, 0.4097], ["Si", 0.5, 0.3333, 0.4097], ["Si", 0.6667, 0.6667, 0.4097], ["Si", 0.8333, 0.0, 0.4097], ["Si", 0.6667, 0.1667, 0.4097], ["Si", 0.8333, 0.5, 0.4097], ["Si", 0.0, 0.8333, 0.4097], ["Si", 0.0, 0.3333, 0.4097], ["C", 1.0, 0.5, 0.3968], ["C", 0.1667, 0.8333, 0.3968], ["C", 0.0, 0.0, 0.3968], ["C", 0.1667, 0.3333, 0.3968], ["C", 0.3333, 0.6667, 0.3968], ["C", 0.3333, 0.1667, 0.3968], ["C", 0.5, 0.5, 0.3968], ["C", 0.6667, 0.8333, 0.3968], ["C", 0.5, 1.0, 0.3968], ["C", 0.6667, 0.3333, 0.3968], ["C", 0.8333, 0.6667, 0.3968], ["C", 0.8333, 0.1667, 0.3968], ["Si", 1.0, 0.5, 0.3577], ["Si", 0.1667, 0.8333, 0.3577], ["Si", 0.0, 0.0, 0.3577], ["Si", 0.1667, 0.3333, 0.3577], ["Si", 0.3333, 0.6667, 0.3577], ["Si", 0.3333, 0.1667, 0.3577], ["Si", 0.5, 0.5, 0.3577], ["Si", 0.6667, 0.8333, 0.3577], ["Si", 0.5, 1.0, 0.3577], ["Si", 0.6667, 0.3333, 0.3577], ["Si", 0.8333, 0.6667, 0.3577], ["Si", 0.8333, 0.1667, 0.3577], ["C", 0.1667, 0.6667, 0.3447], ["C", 0.3333, 0.0, 0.3447], ["C", 0.1667, 0.1667, 0.3447], ["C", 0.3333, 0.5, 0.3447], ["C", 0.5, 0.8333, 0.3447], ["C", 0.5, 0.3333, 0.3447], ["C", 0.6667, 0.6667, 0.3447], ["C", 0.8333, 0.0, 0.3447], ["C", 0.6667, 0.1667, 0.3447], ["C", 0.8333, 0.5, 0.3447], ["C", 0.0, 0.8333, 0.3447], ["C", 0.0, 0.3333, 0.3447], ["H", 0.1667, 0.6667, 0.3226], ["H", 0.3333, 0.0, 0.3226], ["H", 0.1667, 0.1667, 0.3226], ["H", 0.3333, 0.5, 0.3226], ["H", 0.5, 0.8333, 0.3226], ["H", 0.5, 0.3333, 0.3226], ["H", 0.6667, 0.6667, 0.3226], ["H", 0.8333, 0.0, 0.3226], ["H", 0.6667, 0.1667, 0.3226], ["H", 0.8333, 0.5, 0.3226], ["H", 0.0, 0.8333, 0.3226], ["H", 0.0, 0.3333, 0.3226], ["Si", 0.9953, 0.4939, 0.9984], ["Si", 0.1645, 0.8322, 0.999], ["Si", 0.9998, 0.0009, 0.9995], ["Si", 0.1706, 0.3353, 0.9991], ["Si", 0.3261, 0.6686, 0.9998], ["Si", 0.333, 0.1648, 0.9977], ["Si", 0.5062, 0.4959, 0.9994], ["Si", 0.6546, 0.8211, 0.0006], ["Si", 0.4986, 0.9957, 0.0064], ["Si", 0.6651, 0.3282, 0.9998], ["Si", 0.8359, 0.6725, 0.9983], ["Si", 0.8297, 0.1588, 0.9989], ["C", 0.1597, 0.6634, 0.0129], ["C", 0.3313, 0.9985, 0.013], ["C", 0.1681, 0.167, 0.0121], ["C", 0.3375, 0.5033, 0.0118], ["C", 0.4948, 0.8282, 0.0146], ["C", 0.4983, 0.3277, 0.0128], ["C", 0.6671, 0.6634, 0.0134], ["C", 0.8276, 0.9926, 0.0123], ["C", 0.6679, 0.1644, 0.0137], ["C", 0.8311, 0.4993, 0.0117], ["C", 0.0012, 0.8355, 0.0127], ["C", 0.998, 0.3283, 0.012], ["Si", 0.1647, 0.6656, 0.0517], ["Si", 0.3324, 1.0, 0.0523], ["Si", 0.1673, 0.167, 0.0514], ["Si", 0.3341, 0.5006, 0.0513], ["Si", 0.4991, 0.8319, 0.0531], ["Si", 0.4994, 0.3325, 0.0516], ["Si", 0.6672, 0.666, 0.0519], ["Si", 0.8327, 0.9987, 0.0515], ["Si", 0.6676, 0.167, 0.0526], ["Si", 0.8331, 0.5005, 0.0511], ["Si", 0.9999, 0.8334, 0.0516], ["Si", 0.9998, 0.3324, 0.0513], ["C", 0.1667, 0.5, 0.0648], ["C", 0.3333, 0.8333, 0.0648], ["C", 0.1667, 1.0, 0.0648], ["C", 0.3333, 0.3333, 0.0648], ["C", 0.5, 0.6667, 0.0648], ["C", 0.5, 0.1667, 0.0648], ["C", 0.6667, 0.5, 0.0648], ["C", 0.8333, 0.8333, 0.0648], ["C", 0.6667, 1.0, 0.0648], ["C", 0.8333, 0.3333, 0.0648], ["C", 0.0, 0.6667, 0.0648], ["C", 0.0, 0.1667, 0.0648], ["Si", 0.1667, 0.5, 0.1039], ["Si", 0.3333, 0.8333, 0.1039], ["Si", 0.1667, 1.0, 0.1039], ["Si", 0.3333, 0.3333, 0.1039], ["Si", 0.5, 0.6667, 0.1039], ["Si", 0.5, 0.1667, 0.1039], ["Si", 0.6667, 0.5, 0.1039], ["Si", 0.8333, 0.8333, 0.1039], ["Si", 0.6667, 1.0, 0.1039], ["Si", 0.8333, 0.3333, 0.1039], ["Si", 0.0, 0.6667, 0.1039], ["Si", 0.0, 0.1667, 0.1039], ["C", 0.1667, 0.6667, 0.117], ["C", 0.3333, 0.0, 0.117], ["C", 0.1667, 0.1667, 0.117], ["C", 0.3333, 0.5, 0.117], ["C", 0.5, 0.8333, 0.117], ["C", 0.5, 0.3333, 0.117], ["C", 0.6667, 0.6667, 0.117], ["C", 0.8333, 0.0, 0.117], ["C", 0.6667, 0.1667, 0.117], ["C", 0.8333, 0.5, 0.117], ["C", 0.0, 0.8333, 0.117], ["C", 0.0, 0.3333, 0.117], ["Si", 0.1667, 0.6667, 0.1559], ["Si", 0.3333, 0.0, 0.1559], ["Si", 0.1667, 0.1667, 0.1559], ["Si", 0.3333, 0.5, 0.1559], ["Si", 0.5, 0.8333, 0.1559], ["Si", 0.5, 0.3333, 0.1559], ["Si", 0.6667, 0.6667, 0.1559], ["Si", 0.8333, 0.0, 0.1559], ["Si", 0.6667, 0.1667, 0.1559], ["Si", 0.8333, 0.5, 0.1559], ["Si", 0.0, 0.8333, 0.1559], ["Si", 0.0, 0.3333, 0.1559], ["C", 1.0, 0.5, 0.1688], ["C", 0.1667, 0.8333, 0.1688], ["C", 0.0, 0.0, 0.1688], ["C", 0.1667, 0.3333, 0.1688], ["C", 0.3333, 0.6667, 0.1688], ["C", 0.3333, 0.1667, 0.1688], ["C", 0.5, 0.5, 0.1688], ["C", 0.6667, 0.8333, 0.1688], ["C", 0.5, 1.0, 0.1688], ["C", 0.6667, 0.3333, 0.1688], ["C", 0.8333, 0.6667, 0.1688], ["C", 0.8333, 0.1667, 0.1688], ["Si", 1.0, 0.5, 0.2079], ["Si", 0.1667, 0.8333, 0.2079], ["Si", 0.0, 0.0, 0.2079], ["Si", 0.1667, 0.3333, 0.2079], ["Si", 0.3333, 0.6667, 0.2079], ["Si", 0.3333, 0.1667, 0.2079], ["Si", 0.5, 0.5, 0.2079], ["Si", 0.6667, 0.8333, 0.2079], ["Si", 0.5, 1.0, 0.2079], ["Si", 0.6667, 0.3333, 0.2079], ["Si", 0.8333, 0.6667, 0.2079], ["Si", 0.8333, 0.1667, 0.2079], ["C", 0.1667, 0.6667, 0.2209], ["C", 0.3333, 0.0, 0.2209], ["C", 0.1667, 0.1667, 0.2209], ["C", 0.3333, 0.5, 0.2209], ["C", 0.5, 0.8333, 0.2209], ["C", 0.5, 0.3333, 0.2209], ["C", 0.6667, 0.6667, 0.2209], ["C", 0.8333, 0.0, 0.2209], ["C", 0.6667, 0.1667, 0.2209], ["C", 0.8333, 0.5, 0.2209], ["C", 0.0, 0.8333, 0.2209], ["C", 0.0, 0.3333, 0.2209], ["H", 0.1667, 0.6667, 0.243], ["H", 0.3333, 0.0, 0.243], ["H", 0.1667, 0.1667, 0.243], ["H", 0.3333, 0.5, 0.243], ["H", 0.5, 0.8333, 0.243], ["H", 0.5, 0.3333, 0.243], ["H", 0.6667, 0.6667, 0.243], ["H", 0.8333, 0.0, 0.243], ["H", 0.6667, 0.1667, 0.243], ["H", 0.8333, 0.5, 0.243], ["H", 0.0, 0.8333, 0.243], ["H", 0.0, 0.3333, 0.243], ["La", 0.9123, 0.901, 0.6978], ["La", 0.1707, 0.7632, 0.6899], ["O", 0.3817, 0.1399, 0.7439], ["O", 0.7502, 0.254, 0.6552], ["O", 0.6621, 0.8411, 0.6001], ["La", 0.7983, 0.2558, 0.8126], ["O", 0.7718, 0.6867, 0.7717], ["O", 0.8771, 0.8438, 0.902], ["O", 0.8155, 0.7047, 0.6631], ["La", 0.7954, 0.9232, 0.9384], ["Ca", 0.5036, 0.0945, 0.9496], ["La", 0.1123, 0.4661, 0.8666], ["O", 0.2779, 0.9588, 0.8019], ["O", 0.8229, 0.1011, 0.9041], ["O", 0.5013, 0.0845, 0.904], ["La", 0.8716, 0.4497, 0.6263], ["O", 0.5926, 0.1872, 0.8399], ["Ca", 0.6549, 0.6725, 0.6267], ["O", 0.9538, 0.4566, 0.9031], ["O", 0.3966, 0.9065, 0.6577], ["O", 0.6867, 0.0744, 0.7793], ["O", 0.1674, 0.3445, 0.6002], ["O", 0.8403, 0.6913, 0.965], ["La", 0.1126, 0.7278, 0.8158], ["O", 0.4969, 0.4334, 0.8036], ["La", 0.0079, 0.2998, 0.9332], ["O", 0.662, 0.4469, 0.8951], ["O", 0.6697, 0.7754, 0.7185], ["O", 0.0349, 0.5061, 0.7135], ["O", 0.8076, 0.0061, 0.6691], ["O", 0.6598, 0.3056, 0.9665], ["La", 0.4086, 0.5978, 0.8183], ["O", 0.9994, 0.0106, 0.9658], ["La", 0.9079, 0.6597, 0.8831], ["O", 0.6538, 0.3302, 0.6006], ["Ca", 0.1441, 0.9892, 0.9352], ["O", 0.0444, 0.1526, 0.7091], ["O", 0.9524, 0.7884, 0.8428], ["O", 0.0971, 0.6575, 0.6472], ["La", 0.9035, 0.2499, 0.6919], ["La", 0.3482, 0.3233, 0.8892], ["La", 0.6213, 0.2099, 0.7461], ["O", 0.8159, 0.1423, 0.9653], ["O", 0.4348, 0.309, 0.6655], ["La", 0.6714, 0.8472, 0.7674], ["O", 0.6429, 0.7489, 0.819], ["Ca", 0.5284, 0.4881, 0.7566], ["O", 0.6153, 0.7954, 0.9678], ["La", 0.3944, 0.189, 0.8174], ["O", 0.1867, 0.8327, 0.5988], ["O", 0.27, 0.6978, 0.8448], ["O", 0.2918, 0.4034, 0.8516], ["O", 0.4922, 0.5034, 0.5999], ["La", 0.9061, 0.5821, 0.7451], ["Ca", 0.2588, 0.8978, 0.7549], ["La", 0.3418, 0.94, 0.8727], ["O", 0.125, 0.6551, 0.7721], ["O", 0.9895, 0.9993, 0.6014], ["O", 0.1857, 0.3494, 0.9657], ["O", 0.172, 0.8442, 0.9657], ["La", 0.7241, 0.2598, 0.8833], ["Ca", 0.2598, 0.5782, 0.7392], ["O", 0.7006, 0.109, 0.715], ["O", 0.4941, 0.9849, 0.6003], ["O", 0.7601, 0.3992, 0.7815], ["O", 0.8406, 0.6623, 0.6013], ["Ca", 0.8197, 0.0436, 0.6234], ["O", 0.3749, 0.4399, 0.7203], ["Ca", 0.323, 0.3354, 0.6263], ["Ca", 0.3848, 0.5534, 0.9462], ["O", 0.246, 0.4736, 0.9081], ["O", 0.9208, 0.5042, 0.8412], ["La", 0.562, 0.8814, 0.6888], ["O", 0.3186, 0.6863, 0.9667], ["La", 0.2769, 0.1961, 0.7056], ["O", 0.4469, 0.6493, 0.771], ["O", 0.1209, 0.1569, 0.9045], ["Ca", 0.1407, 0.6664, 0.9383], ["La", 0.9526, 0.0362, 0.8709], ["O", 0.1379, 0.9657, 0.6732], ["O", 0.0534, 0.528, 0.5967], ["La", 0.5791, 0.5392, 0.6891], ["La", 0.5068, 0.1452, 0.6356], ["O", 0.9248, 0.2298, 0.8512], ["O", 0.5233, 0.4888, 0.966], ["O", 0.0537, 0.8159, 0.7264], ["O", 0.3384, 0.1643, 0.6016], ["O", 0.3358, 0.1493, 0.9642], ["O", 0.6666, 0.4406, 0.7247], ["La", 0.7449, 0.5992, 0.8143], ["La", 0.0368, 0.8517, 0.6309], ["O", 0.992, 0.4836, 0.9649], ["O", 0.8406, 0.2168, 0.5985], ["O", 0.484, 0.6666, 0.6581], ["O", 0.3568, 0.8062, 0.7211], ["La", 0.3142, 0.726, 0.6235], ["Ca", 0.7074, 0.4926, 0.942], ["O", 0.1559, 0.8154, 0.902], ["O", 0.2972, 0.1233, 0.8609]]}, "structure_after_r2scan": {"lattice_angstrom": [[9.228, 5.328, 0.0], [-9.228, 5.328, 0.0], [0.0, 0.0, 48.451]], "sites_fractional": [["Si", 0.0098, 0.5031, 0.5641], ["Si", 0.1723, 0.8385, 0.5654], ["Si", 0.9973, 0.0029, 0.5679], ["Si", 0.1637, 0.3342, 0.5672], ["Si", 0.3352, 0.6667, 0.5557], ["Si", 0.333, 0.1671, 0.5677], ["Si", 0.5014, 0.5017, 0.5663], ["Si", 0.6683, 0.8353, 0.5665], ["Si", 0.5001, 0.0007, 0.5664], ["Si", 0.6619, 0.3313, 0.5668], ["Si", 0.8357, 0.6653, 0.5672], ["Si", 0.836, 0.1796, 0.5655], ["C", 0.1706, 0.6726, 0.5508], ["C", 0.3361, 0.0037, 0.5529], ["C", 0.1661, 0.1673, 0.5542], ["C", 0.3336, 0.4988, 0.5523], ["C", 0.5024, 0.8352, 0.5524], ["C", 0.4984, 0.3345, 0.5532], ["C", 0.6696, 0.6685, 0.5536], ["C", 0.8329, 0.005, 0.5538], ["C", 0.664, 0.1672, 0.5527], ["C", 0.8352, 0.4988, 0.5539], ["C", 0.0012, 0.8352, 0.5542], ["C", 0.004, 0.3366, 0.5512], ["Si", 0.1665, 0.6677, 0.5121], ["Si", 0.334, 0.0018, 0.5141], ["Si", 0.1659, 0.1662, 0.5148], ["Si", 0.333, 0.4983, 0.5128], ["Si", 0.5013, 0.8347, 0.5127], ["Si", 0.4998, 0.3331, 0.5143], ["Si", 0.668, 0.6669, 0.5144], ["Si", 0.8339, 0.001, 0.5145], ["Si", 0.6656, 0.167, 0.514], ["Si", 0.8328, 0.4989, 0.5144], ["Si", 0.0001, 0.8343, 0.5145], ["Si", 0.0002, 0.3329, 0.5133], ["C", 0.1667, 0.5, 0.5008], ["C", 0.3333, 0.8333, 0.5008], ["C", 0.1667, 1.0, 0.5008], ["C", 0.3333, 0.3333, 0.5008], ["C", 0.5, 0.6667, 0.5008], ["C", 0.5, 0.1667, 0.5008], ["C", 0.6667, 0.5, 0.5008], ["C", 0.8333, 0.8333, 0.5008], ["C", 0.6667, 1.0, 0.5008], ["C", 0.8333, 0.3333, 0.5008], ["C", 0.0, 0.6667, 0.5008], ["C", 0.0, 0.1667, 0.5008], ["Si", 0.1667, 0.5, 0.4617], ["Si", 0.3333, 0.8333, 0.4617], ["Si", 0.1667, 1.0, 0.4617], ["Si", 0.3333, 0.3333, 0.4617], ["Si", 0.5, 0.6667, 0.4617], ["Si", 0.5, 0.1667, 0.4617], ["Si", 0.6667, 0.5, 0.4617], ["Si", 0.8333, 0.8333, 0.4617], ["Si", 0.6667, 1.0, 0.4617], ["Si", 0.8333, 0.3333, 0.4617], ["Si", 0.0, 0.6667, 0.4617], ["Si", 0.0, 0.1667, 0.4617], ["C", 0.1667, 0.6667, 0.4487], ["C", 0.3333, 0.0, 0.4487], ["C", 0.1667, 0.1667, 0.4487], ["C", 0.3333, 0.5, 0.4487], ["C", 0.5, 0.8333, 0.4487], ["C", 0.5, 0.3333, 0.4487], ["C", 0.6667, 0.6667, 0.4487], ["C", 0.8333, 0.0, 0.4487], ["C", 0.6667, 0.1667, 0.4487], ["C", 0.8333, 0.5, 0.4487], ["C", 0.0, 0.8333, 0.4487], ["C", 0.0, 0.3333, 0.4487], ["Si", 0.1667, 0.6667, 0.4097], ["Si", 0.3333, 0.0, 0.4097], ["Si", 0.1667, 0.1667, 0.4097], ["Si", 0.3333, 0.5, 0.4097], ["Si", 0.5, 0.8333, 0.4097], ["Si", 0.5, 0.3333, 0.4097], ["Si", 0.6667, 0.6667, 0.4097], ["Si", 0.8333, 0.0, 0.4097], ["Si", 0.6667, 0.1667, 0.4097], ["Si", 0.8333, 0.5, 0.4097], ["Si", 0.0, 0.8333, 0.4097], ["Si", 0.0, 0.3333, 0.4097], ["C", 1.0, 0.5, 0.3968], ["C", 0.1667, 0.8333, 0.3968], ["C", 0.0, 0.0, 0.3968], ["C", 0.1667, 0.3333, 0.3968], ["C", 0.3333, 0.6667, 0.3968], ["C", 0.3333, 0.1667, 0.3968], ["C", 0.5, 0.5, 0.3968], ["C", 0.6667, 0.8333, 0.3968], ["C", 0.5, 1.0, 0.3968], ["C", 0.6667, 0.3333, 0.3968], ["C", 0.8333, 0.6667, 0.3968], ["C", 0.8333, 0.1667, 0.3968], ["Si", 1.0, 0.5, 0.3577], ["Si", 0.1667, 0.8333, 0.3577], ["Si", 0.0, 0.0, 0.3577], ["Si", 0.1667, 0.3333, 0.3577], ["Si", 0.3333, 0.6667, 0.3577], ["Si", 0.3333, 0.1667, 0.3577], ["Si", 0.5, 0.5, 0.3577], ["Si", 0.6667, 0.8333, 0.3577], ["Si", 0.5, 1.0, 0.3577], ["Si", 0.6667, 0.3333, 0.3577], ["Si", 0.8333, 0.6667, 0.3577], ["Si", 0.8333, 0.1667, 0.3577], ["C", 0.1667, 0.6667, 0.3447], ["C", 0.3333, 0.0, 0.3447], ["C", 0.1667, 0.1667, 0.3447], ["C", 0.3333, 0.5, 0.3447], ["C", 0.5, 0.8333, 0.3447], ["C", 0.5, 0.3333, 0.3447], ["C", 0.6667, 0.6667, 0.3447], ["C", 0.8333, 0.0, 0.3447], ["C", 0.6667, 0.1667, 0.3447], ["C", 0.8333, 0.5, 0.3447], ["C", 0.0, 0.8333, 0.3447], ["C", 0.0, 0.3333, 0.3447], ["H", 0.1667, 0.6667, 0.3226], ["H", 0.3333, 0.0, 0.3226], ["H", 0.1667, 0.1667, 0.3226], ["H", 0.3333, 0.5, 0.3226], ["H", 0.5, 0.8333, 0.3226], ["H", 0.5, 0.3333, 0.3226], ["H", 0.6667, 0.6667, 0.3226], ["H", 0.8333, 0.0, 0.3226], ["H", 0.6667, 0.1667, 0.3226], ["H", 0.8333, 0.5, 0.3226], ["H", 0.0, 0.8333, 0.3226], ["H", 0.0, 0.3333, 0.3226], ["Si", 0.9948, 0.4929, 0.9989], ["Si", 0.1647, 0.832, 0.9993], ["Si", 0.9981, 0.9988, 0.9992], ["Si", 0.1681, 0.3331, 0.9991], ["Si", 0.3254, 0.6678, 0.9992], ["Si", 0.3338, 0.1672, 0.9984], ["Si", 0.5043, 0.4976, 0.9995], ["Si", 0.6594, 0.8254, 0.9999], ["Si", 0.4985, 0.996, 0.0104], ["Si", 0.6641, 0.329, 0.9997], ["Si", 0.8358, 0.6691, 0.998], ["Si", 0.8301, 0.1582, 0.9994], ["C", 0.1603, 0.6635, 0.0128], ["C", 0.332, 0.9991, 0.0131], ["C", 0.1669, 0.1655, 0.012], ["C", 0.3353, 0.5024, 0.0117], ["C", 0.4955, 0.8281, 0.0139], ["C", 0.4987, 0.3298, 0.013], ["C", 0.6676, 0.6649, 0.0128], ["C", 0.8289, 0.9935, 0.0127], ["C", 0.6669, 0.1642, 0.0136], ["C", 0.8307, 0.4976, 0.0119], ["C", 0.0006, 0.834, 0.0125], ["C", 0.9975, 0.3279, 0.0123], ["Si", 0.1644, 0.6652, 0.0515], ["Si", 0.332, 0.0001, 0.0529], ["Si", 0.167, 0.167, 0.0512], ["Si", 0.3335, 0.5004, 0.0511], ["Si", 0.4991, 0.8311, 0.0532], ["Si", 0.4995, 0.3333, 0.0516], ["Si", 0.6677, 0.6664, 0.0515], ["Si", 0.8333, 0.9986, 0.0516], ["Si", 0.6679, 0.1675, 0.0531], ["Si", 0.8327, 0.5003, 0.0511], ["Si", 0.9994, 0.8327, 0.0514], ["Si", 0.9999, 0.3321, 0.0513], ["C", 0.1667, 0.5, 0.0648], ["C", 0.3333, 0.8333, 0.0648], ["C", 0.1667, 1.0, 0.0648], ["C", 0.3333, 0.3333, 0.0648], ["C", 0.5, 0.6667, 0.0648], ["C", 0.5, 0.1667, 0.0648], ["C", 0.6667, 0.5, 0.0648], ["C", 0.8333, 0.8333, 0.0648], ["C", 0.6667, 1.0, 0.0648], ["C", 0.8333, 0.3333, 0.0648], ["C", 0.0, 0.6667, 0.0648], ["C", 0.0, 0.1667, 0.0648], ["Si", 0.1667, 0.5, 0.1039], ["Si", 0.3333, 0.8333, 0.1039], ["Si", 0.1667, 1.0, 0.1039], ["Si", 0.3333, 0.3333, 0.1039], ["Si", 0.5, 0.6667, 0.1039], ["Si", 0.5, 0.1667, 0.1039], ["Si", 0.6667, 0.5, 0.1039], ["Si", 0.8333, 0.8333, 0.1039], ["Si", 0.6667, 1.0, 0.1039], ["Si", 0.8333, 0.3333, 0.1039], ["Si", 0.0, 0.6667, 0.1039], ["Si", 0.0, 0.1667, 0.1039], ["C", 0.1667, 0.6667, 0.117], ["C", 0.3333, 0.0, 0.117], ["C", 0.1667, 0.1667, 0.117], ["C", 0.3333, 0.5, 0.117], ["C", 0.5, 0.8333, 0.117], ["C", 0.5, 0.3333, 0.117], ["C", 0.6667, 0.6667, 0.117], ["C", 0.8333, 0.0, 0.117], ["C", 0.6667, 0.1667, 0.117], ["C", 0.8333, 0.5, 0.117], ["C", 0.0, 0.8333, 0.117], ["C", 0.0, 0.3333, 0.117], ["Si", 0.1667, 0.6667, 0.1559], ["Si", 0.3333, 0.0, 0.1559], ["Si", 0.1667, 0.1667, 0.1559], ["Si", 0.3333, 0.5, 0.1559], ["Si", 0.5, 0.8333, 0.1559], ["Si", 0.5, 0.3333, 0.1559], ["Si", 0.6667, 0.6667, 0.1559], ["Si", 0.8333, 0.0, 0.1559], ["Si", 0.6667, 0.1667, 0.1559], ["Si", 0.8333, 0.5, 0.1559], ["Si", 0.0, 0.8333, 0.1559], ["Si", 0.0, 0.3333, 0.1559], ["C", 1.0, 0.5, 0.1688], ["C", 0.1667, 0.8333, 0.1688], ["C", 0.0, 0.0, 0.1688], ["C", 0.1667, 0.3333, 0.1688], ["C", 0.3333, 0.6667, 0.1688], ["C", 0.3333, 0.1667, 0.1688], ["C", 0.5, 0.5, 0.1688], ["C", 0.6667, 0.8333, 0.1688], ["C", 0.5, 1.0, 0.1688], ["C", 0.6667, 0.3333, 0.1688], ["C", 0.8333, 0.6667, 0.1688], ["C", 0.8333, 0.1667, 0.1688], ["Si", 1.0, 0.5, 0.2079], ["Si", 0.1667, 0.8333, 0.2079], ["Si", 0.0, 0.0, 0.2079], ["Si", 0.1667, 0.3333, 0.2079], ["Si", 0.3333, 0.6667, 0.2079], ["Si", 0.3333, 0.1667, 0.2079], ["Si", 0.5, 0.5, 0.2079], ["Si", 0.6667, 0.8333, 0.2079], ["Si", 0.5, 1.0, 0.2079], ["Si", 0.6667, 0.3333, 0.2079], ["Si", 0.8333, 0.6667, 0.2079], ["Si", 0.8333, 0.1667, 0.2079], ["C", 0.1667, 0.6667, 0.2209], ["C", 0.3333, 0.0, 0.2209], ["C", 0.1667, 0.1667, 0.2209], ["C", 0.3333, 0.5, 0.2209], ["C", 0.5, 0.8333, 0.2209], ["C", 0.5, 0.3333, 0.2209], ["C", 0.6667, 0.6667, 0.2209], ["C", 0.8333, 0.0, 0.2209], ["C", 0.6667, 0.1667, 0.2209], ["C", 0.8333, 0.5, 0.2209], ["C", 0.0, 0.8333, 0.2209], ["C", 0.0, 0.3333, 0.2209], ["H", 0.1667, 0.6667, 0.243], ["H", 0.3333, 0.0, 0.243], ["H", 0.1667, 0.1667, 0.243], ["H", 0.3333, 0.5, 0.243], ["H", 0.5, 0.8333, 0.243], ["H", 0.5, 0.3333, 0.243], ["H", 0.6667, 0.6667, 0.243], ["H", 0.8333, 0.0, 0.243], ["H", 0.6667, 0.1667, 0.243], ["H", 0.8333, 0.5, 0.243], ["H", 0.0, 0.8333, 0.243], ["H", 0.0, 0.3333, 0.243], ["La", 0.8929, 0.8734, 0.698], ["La", 0.1492, 0.7379, 0.6899], ["O", 0.356, 0.1097, 0.7439], ["O", 0.7445, 0.2262, 0.6527], ["O", 0.6564, 0.8358, 0.5999], ["La", 0.765, 0.2168, 0.8145], ["O", 0.7538, 0.6551, 0.7719], ["O", 0.8359, 0.8259, 0.897], ["O", 0.8021, 0.6796, 0.6635], ["La", 0.7974, 0.9324, 0.9354], ["Ca", 0.4999, 0.0839, 0.9512], ["La", 0.0863, 0.4416, 0.8665], ["O", 0.251, 0.9344, 0.8014], ["O", 0.7999, 0.1143, 0.9063], ["O", 0.4634, 0.0772, 0.9063], ["La", 0.8664, 0.4361, 0.6258], ["O", 0.5568, 0.1525, 0.8427], ["Ca", 0.6521, 0.6696, 0.6269], ["O", 0.933, 0.4518, 0.9036], ["O", 0.3832, 0.8847, 0.6569], ["O", 0.6646, 0.0441, 0.78], ["O", 0.1704, 0.3482, 0.6], ["O", 0.8427, 0.6771, 0.9645], ["La", 0.0841, 0.7049, 0.816], ["O", 0.467, 0.4052, 0.8027], ["La", 0.9941, 0.3006, 0.934], ["O", 0.6296, 0.4303, 0.8951], ["O", 0.6479, 0.7417, 0.718], ["O", 0.0136, 0.476, 0.7132], ["O", 0.7835, 0.9728, 0.6689], ["O", 0.6556, 0.3029, 0.9665], ["La", 0.381, 0.575, 0.8168], ["O", 0.9933, 0.0032, 0.9655], ["La", 0.8816, 0.6428, 0.8828], ["O", 0.6503, 0.325, 0.6006], ["Ca", 0.1538, 0.9997, 0.937], ["O", 0.0273, 0.1275, 0.7077], ["O", 0.9332, 0.7756, 0.8422], ["O", 0.0898, 0.642, 0.6468], ["La", 0.8829, 0.222, 0.6921], ["La", 0.3319, 0.3106, 0.8886], ["La", 0.5948, 0.1778, 0.7467], ["O", 0.8114, 0.1412, 0.966], ["O", 0.4215, 0.284, 0.6649], ["La", 0.6478, 0.8161, 0.768], ["O", 0.6157, 0.723, 0.8156], ["Ca", 0.505, 0.4584, 0.7558], ["O", 0.6266, 0.8109, 0.9669], ["La", 0.3696, 0.1628, 0.8169], ["O", 0.1862, 0.8318, 0.5989], ["O", 0.2395, 0.6754, 0.8453], ["O", 0.276, 0.3903, 0.8512], ["O", 0.4913, 0.5038, 0.5995], ["La", 0.8842, 0.5483, 0.7452], ["Ca", 0.2334, 0.8673, 0.755], ["La", 0.3159, 0.9257, 0.8729], ["O", 0.0998, 0.6262, 0.7732], ["O", 0.9822, 0.9961, 0.6018], ["O", 0.1781, 0.3429, 0.9656], ["O", 0.1805, 0.8495, 0.9661], ["La", 0.695, 0.2456, 0.8855], ["Ca", 0.2405, 0.5476, 0.7372], ["O", 0.6768, 0.0818, 0.7147], ["O", 0.4944, 0.9813, 0.5999], ["O", 0.7285, 0.3628, 0.7834], ["O", 0.8368, 0.6583, 0.6013], ["Ca", 0.7958, 0.0388, 0.6244], ["O", 0.355, 0.4139, 0.719], ["Ca", 0.3248, 0.3384, 0.6263], ["Ca", 0.3679, 0.5385, 0.9453], ["O", 0.2289, 0.4577, 0.9073], ["O", 0.8865, 0.4777, 0.8427], ["La", 0.5421, 0.8536, 0.6889], ["O", 0.319, 0.6853, 0.9659], ["La", 0.2597, 0.1709, 0.7047], ["O", 0.4197, 0.6178, 0.7697], ["O", 0.1009, 0.1375, 0.9056], ["Ca", 0.1273, 0.667, 0.9389], ["La", 0.9669, 0.0169, 0.867], ["O", 0.1207, 0.9426, 0.6738], ["O", 0.0514, 0.5278, 0.5964], ["La", 0.5639, 0.5149, 0.6887], ["La", 0.495, 0.1325, 0.6351], ["O", 0.9221, 0.2032, 0.8476], ["O", 0.5163, 0.4907, 0.9661], ["O", 0.028, 0.7817, 0.7269], ["O", 0.3355, 0.163, 0.6016], ["O", 0.3403, 0.1517, 0.965], ["O", 0.6445, 0.4072, 0.7252], ["La", 0.7148, 0.5658, 0.8138], ["La", 0.0286, 0.8446, 0.63], ["O", 0.9921, 0.4822, 0.9654], ["O", 0.844, 0.2162, 0.598], ["O", 0.4677, 0.6367, 0.6576], ["O", 0.3341, 0.7779, 0.7207], ["La", 0.3029, 0.7141, 0.6229], ["Ca", 0.6885, 0.4859, 0.9418], ["O", 0.1288, 0.8073, 0.9019], ["O", 0.2469, 0.0932, 0.8591]]}, "definitions": "The barrier for holes is the channel's valence edge less the insulator's, and that for electrons is the insulator's conduction edge less the channel's. By our own rule, the glass's valence edge passes over one filled level for every 20 anions, which in oxides usually puts it 0.2 to 0.7 eV under the highest, and with nitrogen can put it further. Its conduction edge passes over up to as many empty levels that are spread over fewer than ten atoms.", "run_times": ["r²SCAN and HSE06 on the channel's crystal (8 atoms): 8 s on 16 vCPUs (Intel Xeon).", "melt, quench and vibrations of the glass with PET-MAD, 6 runs (94 atoms): 1,163 to 2,725 s each on 4 vCPUs (AMD EPYC, Intel Xeon).", "r²SCAN relaxation of the glass in the DFT code, 6 runs (94 atoms): 136 to 873 s each on 16 vCPUs (AMD EPYC, Intel Xeon).", "levels of the glass in the DFT code, once with HSE06 and twice with dielectric-dependent PBE0, 6 runs (94 atoms): 455 to 808 s each on 16 vCPUs (AMD EPYC, Intel Xeon).", "melt and quench of the insulator on the channel with PET-MAD, 10 runs (267 atoms): 797 to 1,412 s each on 16 vCPUs (AMD EPYC, Intel Xeon).", "r²SCAN relaxation of the stack in the DFT code, 10 runs (363 atoms): 233 to 572 s each on 16 vCPUs (AMD EPYC, Intel Xeon)."]}